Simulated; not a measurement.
{"formula": "Y2RhPtGa4", "space_group": "Amm2", "property": "electric field gradients and quadrupole couplings", "method": {"name": "r²SCAN", "program": "dft", "known_error": "These runs use's own PAW data, which differ from the ground state's."}, "notes": ["The gradients are for atoms at rest. Vzz is the tensor's principal value of largest size. A coupling is the size of eQVzz/h, for the isotope's tabulated quadrupole moment Q (Stone, IAEA, INDC(NDS)-0833, 2021). A site's number counts its element's sites in the structure's order.", "Spin–orbit coupling is left out, which can move the gradients at and beside Pt. In our tests it moved some heavy elements' by next to nothing, and Bi's in Bi₂Se₃ by over half.", "At Y1, Y2, Rh, Ga1 and Ga2, a coarser mesh of k-points may change the gradient by up to a quarter, or by 0.04 × 10²¹ V/m² where it is small.", "We haven't compared a gradient at Pt with measurement, so the known error doesn't cover it."], "caution": "Some of these results are doubtful; see the notes after them.", "values": {"sites": {"Y1": {"Vzz_1e21_V_per_m2": -6.33, "asymmetry": 0.99}, "Y2": {"Vzz_1e21_V_per_m2": -5.26, "asymmetry": 0.77}, "Rh": {"Vzz_1e21_V_per_m2": 4.12, "asymmetry": 0.76}, "Pt": {"Vzz_1e21_V_per_m2": 15.2, "asymmetry": 0.31, "Vzz_axis": "along a"}, "Ga1": {"Vzz_1e21_V_per_m2": 5.76, "asymmetry": 0.25, "isotope": "69Ga", "quadrupole_coupling_size_MHz": 23.8, "highest_NQR_line_MHz": 12.0}, "Ga2": {"Vzz_1e21_V_per_m2": 4.59, "asymmetry": 0.41, "isotope": "69Ga", "quadrupole_coupling_size_MHz": 19.0, "highest_NQR_line_MHz": 9.75}}}, "structure": {"cell": {"a": 6.648, "b": 4.327, "c": 10.141}, "sites": [["Y", "2a", 0, 0, 0], ["Y", "2b", 0.5, 0, 0.1652], ["Rh", "2a", 0, 0, 0.2856], ["Pt", "2b", 0.5, 0, 0.8773], ["Ga", "4c", 0.1932, 0, 0.7144], ["Ga", "4c", 0.3024, 0, 0.4471]], "relaxed_in": "r²SCAN", "starting_structure": "a calculated one from the Open Quantum Materials Database"}, "ground_state": {"method": "r²SCAN", "program": "dft", "energy_above_hull_meV_per_atom": 23, "magnetic_order": "none"}, "notes_on_the_results": {"notes": ["By Löwdin's projections in the DFT code, Pt's d orbitals hold 8.94 electrons, and dxy + dx²−y² − (dxz + dyz)/2 − dz² is +0.02, with z along the axis of Vzz. These counts move charge from anions to cations, so they compare only between sites with like neighbours, and to about 0.03 electron. A positive imbalance makes Vzz more positive, but uneven p orbitals, which aren't counted, often outweigh it.", "The gradient at Pt is what is left of large parts that cancel.", "Where the asymmetry is near 1, Vzz's sign and axis say little."]}, "run_times": {"this_property": ["r²SCAN single point with electric field gradients (8 atoms, 2,688 k-points): 88 s on 4 vCPUs (Intel Xeon).", "r²SCAN single point with electric field gradients on a coarser k-mesh as a check (8 atoms, 1,350 k-points): 1.8 min on 4 vCPUs (Intel Xeon).", "r²SCAN single point (8 atoms, 600 k-points): 49 s on 4 vCPUs (AMD EPYC).", "Together these used 16 vCPU-minutes."]}}